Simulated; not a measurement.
{"material": "amorphous As₂₉Se₇₁", "nominal_atomic_percent": {"As": 29.0, "Se": 71.0}, "how_its_cells_were_made": "A learned potential (a NEP) cooled 6 melts of about 100 atoms (starting temperature 1200 K) at 0.7 K/ps, under 0.3 GPa, and another, PET-MAD, annealed them. VASP, in r²SCAN+rVV10 without spin, then relaxed each glass's atoms and volume at 0 K. The melts were cooled under a load, which was chosen to bring six trial glasses near their measured densities. So fast a quench leaves more disorder than a real glass has, and the composition may really crystallise or unmix.", "cells": 6, "density": {"method": "The volume that VASP's r²SCAN+rVV10 gave after the learned potential's quench.", "known_error": "It was about 4% under the measured density in 32 chalcogenide glasses and films.", "g_per_cm3": 4.35}, "thermal_conductivity": {"method": "Calculated by the harmonic theory of Allen and Feldman, in r²SCAN+rVV10 without spin, by our plane-wave PAW DFT code. That relaxed each cell's atoms again at its volume, to 0.003 eV/Å, and found its force constants by perturbation theory, at 300 eV and Γ. They were interpolated to 4×4×4 wavevectors, with the long-ranged forces of the Born charges. Those forces are left out in cells 1 and 2, where the filled and empty levels at that k-point, which may be a defect's, lie within 0.5 eV, and the levels there are smeared by 0.05 eV. A mode's diffusivity sums its couplings to the others by the heat flux, and we gave that sum's delta function a Gaussian's standard deviation of 0.35 to 0.38 meV, which is four spacings of the lower half of the modes. The modes have Bose–Einstein statistics, and the structure is frozen at every temperature. Anharmonicity, the long free paths of sound waves, any electrons' heat and a film's interfaces are left out.", "known_error": "It usually reads low, and it failed its check on changes. For about 35 chalcogenide glasses and films at room temperature, it gave a median of about 0.75 of the measured value, and 0.6 to 1.15 for eight in ten. Most bulk selenides read about 0.7, as did Ge₂Sb₂Te₅, the best-measured film, while one laboratory's films and two Te-rich glasses mostly read high. It followed the changes among bulk Ge–Ga–Se glasses, but among like tellurides it did worse than assuming none. Other temperatures are unchecked, and many such glasses soften or crystallise below 600 K.", "numerical_tests": "In tests on about ten chalcogenide cells, another k-point moved the value at 300 K by up to 4%, and the recommended 500 eV by about 1% at most. Leaving out the Born charges' forces lowered it by 2 to 6%. VASP's force constants, with our own sum, gave 7% more in one cell. Twice the atoms moved GeSe₂'s by −1 ± 3%.", "cautions": ["Some of these results are doubtful; see the notes after them."], "at_300_k_w_per_m_k": 0.144, "its_standard_error_over_the_cells": 0.004, "by_cell_at_300_k_w_per_m_k": {"1": 0.151, "2": 0.131, "3": 0.139, "4": 0.138, "5": 0.156, "6": 0.151}, "thermal_diffusivity_at_300_k_mm2_per_s": 0.109, "by_temperature_w_per_m_k": {"100 K": 0.131, "150 K": 0.138, "200 K": 0.142, "250 K": 0.143, "300 K": 0.144, "400 K": 0.145, "500 K": 0.146, "600 K": 0.146}, "notes_on_the_results": {"cautions": ["In cell 5, some interpolated modes away from Γ are imaginary, and are left out."]}}, "minimum_thermal_conductivity": {"method": "Cahill and Pohl's formula, for comparison, with the speeds of sound from Voigt's averages of VASP's r²SCAN+rVV10 elastic constants. For those a learned potential proposed how the ions follow a strain.", "known_error": "It reads high. For about 35 chalcogenides, the value at 300 K was a median 1.3 times the measured one, and 1.1 to 2.1 for eight in ten. Such cells' Young's moduli average about 14% under the measured ones, so the speeds are probably a little low.", "longitudinal_and_transverse_speeds_km_per_s": [2.1, 1.12], "at_300_k_w_per_m_k": 0.25, "at_high_temperature_w_per_m_k": 0.25}, "thermodynamics": {"method": "Our harmonic sums over the same r²SCAN+rVV10 modes of our DFT code, at constant volume.", "known_error": "They weren't checked against measurements. They leave out anharmonicity, expansion, the glass transition and the configurational entropy.", "heat_capacity_j_per_g_k": {"100 K": 0.227, "150 K": 0.268, "200 K": 0.288, "250 K": 0.299, "300 K": 0.305, "400 K": 0.312, "500 K": 0.315, "600 K": 0.317}, "vibrational_entropy_at_300_k_j_per_k_and_mole_of_atoms": 43.0, "zero_point_energy_mev_per_atom": 25.5}, "vibrations": {"method": "Our sums over the same harmonic r²SCAN+rVV10 modes and Allen–Feldman diffusivities of our DFT code, with the cells pooled. A participation ratio is 1 where all atoms share a mode's energy equally.", "known_error": "They weren't checked against measurements. In four cells of various glasses, VASP's wavenumbers agreed within about 5 cm⁻¹ (root mean square). So small a cell describes the lowest band poorly, and overstates a localised mode's participation ratio.", "columns": ["per cent of the modes", "their mean diffusivity in mm²/s", "per cent of the conductivity at 300 K", "their mean participation ratio at Γ", "per cent of the infrared intensity at Γ, by the Born charges of cells 3, 4, 5 and 6"], "by_wavenumber_per_cm": {"0 to 20": [3.7, 0.396, 14.0, 0.43, 0.3], "20 to 40": [10.3, 0.26, 25.9, 0.5, 1.1], "40 to 60": [11.6, 0.183, 20.4, 0.48, 2.1], "60 to 80": [10.6, 0.137, 13.8, 0.44, 3.1], "80 to 100": [9.3, 0.103, 9.1, 0.41, 3.3], "100 to 120": [8.5, 0.074, 6.0, 0.33, 3.0], "120 to 140": [5.9, 0.036, 2.0, 0.21, 3.0], "140 to 160": [2.2, 0.01, 0.2, 0.09, 0.6], "160 to 180": [0.5, 0.007, 0.0, 0.04, 1.1], "180 to 200": [1.3, 0.015, 0.2, 0.06, 12.9], "200 to 220": [5.9, 0.029, 1.5, 0.15, 26.7], "220 to 240": [9.9, 0.032, 2.8, 0.22, 22.1], "240 to 260": [9.8, 0.026, 2.2, 0.19, 12.6], "260 to 280": [9.1, 0.023, 1.8, 0.17, 7.0], "280 to 300": [1.4, 0.008, 0.1, 0.07, 1.3], "300 to 320": [0.1, 0.0, 0.0, 0.02, 0.0]}}, "dielectric_response": {"method": "Perturbation theory in r²SCAN+rVV10 by our DFT code, on one shifted k-point, with the ions' part from the harmonic modes at Γ. One soft mode can dominate that part in a cell, so these are medians over cells 3, 4, 5 and 6.", "known_error": "These weren't checked against measurements, and defect levels in a quenched cell's gap can inflate them. In 99 chalcogenide cells the electronic constant was a median 6% above that of a method in VASP, and the static one 9%. In cell 3, the program warned that the k-points may be too few for this response.", "electronic_dielectric_constant": 8.05, "static_dielectric_constant": 11.5, "mean_born_charges_e": {"As": 1.68, "Se": -0.68}}, "run_times": ["r²SCAN+rVV10 relaxation, perturbation theory and Allen–Feldman sums in our DFT code, 2 runs (97 to 103 atoms): 785 to 879 s each on 16 vCPUs (AMD EPYC).", "r²SCAN+rVV10 relaxation, perturbation theory with a field and Allen–Feldman sums in our DFT code, 4 runs (97 to 103 atoms): 894 to 1,402 s each on 16 vCPUs (AMD EPYC)."]}